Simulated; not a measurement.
{"material": "HfO2 with Ce on 12.5% of the cation sites, as a (001) film at 0% biaxial strain", "wanted": "its permittivity, stiffness and piezoelectric constants", "series": ["HfO2 with n Ce on cation sites, in a cell of 32 formula units, as a (001) film at 0% strain: the number n changes", "Fluorite oxides with 4 Ce on cation sites, in a cell of 32 formula units, as a (001) film at 0% strain: the host changes", "HfO2 with 4 X on cation sites, in a cell of 32 formula units, as a (001) film at 0% strain: the element X changes", "HfO2 with 4 Ce on cation sites, in a cell of 32 formula units, as a (001) film: the strain changes"], "method": "Plane-wave PAW DFT in our DFT code, at 0 K, in a neutral periodic cell of 32 formula units, Hf28Ce4O64, with a smooth cutoff centred at 570 eV (510 in HSE06). Structures were searched with the learned potential PET-MAD, and relaxed on the forces of r²SCAN+rVV10. The cations are in one fixed quasi-random arrangement. The search for the tetragonal phase leans against forms in which Hf and Zr lose their eighth bond, so such a form can lie lower. The film is a bulk cell with no surfaces, whose plane is held at this strain from the same composition's stress-free polar phase (positive is tensile). It can stretch and shear out of that plane. The other phases are clamped to that plane, each in the lowest of the orientations that fit it best. One that wasn't found may last in an orientation that fits less well. Values in r²SCAN, PBEsol and LDA are each relaxed again in that functional, on its own lattice. Gaps are between the last filled and the first empty level on four k-points that include Γ, after a search for lower electronic states, and HSE06's are on the r²SCAN+rVV10 structures. Optical permittivities and Born charges are by perturbation theory, on k-points that our DFT code refines. The ions' harmonic response, the stiffness and the Berry phases are by finite differences on the k-point (¼, ¼, ¼).", "definitions": "Permittivities are relative and at fixed strain, stiffnesses are at fixed field, and piezoelectric constants are the proper ones. All are those of one domain, with no part from moving walls, hopping defects or a change of phase. Axes 1, 2 and 3 are x, y and z, which lie along or near each cell's a, b and c. In the polar phase a is the long axis, and c points along the polarisation as counted from the fluorite structure. The tetragonal phase has a cell like the fluorite's, and its fourfold axis is that of its largest shift, which is usually a. d33f is along the normal of the film, with the plane across it clamped. A mean is a third of the trace. Stiffnesses are the slopes of the stress in the strained state, and C13 is that of σ3. The effective polar frequency is that at which one vibration with all the Born charges' strength would give the ions' part of the permittivity. The shifts are means along axis 3, for a field or a strain along it, and linearity is tested only there. Coordinations are Hoppe's effective ones.", "known_errors": ["Mean errors of r²SCAN+rVV10 against measurements at room temperature, with marks that were set beforehand: monoclinic and polar fluorites' static permittivity, 17% on 4 values (mark 25%); bulk yttria-stabilised zirconia's static permittivity, 21% on 4 values (mark 20%) and 44% on 1 change with doping, which misses; doped tetragonal and cubic films' static permittivity, 41% on 6 values (mark 25%), which misses; yttria-stabilised zirconia's optical permittivity, 9% on 1 value (mark 10%).", "For HfO2 and its alloys alone, the sizes were off by these amounts: static permittivity −31 to +145% (8 values).", "For ZrO2 and its alloys alone, the sizes were off by these amounts: static permittivity −11 to +27% (6 values); optical permittivity +9% (1 value).", "Laboratories differ by up to about half on these permittivities. Stiffnesses, piezoelectric constants, strained films and uncompensated vacancies weren't checked against measurements.", "Against denser k-meshes, in one or two doped cells, the semilocal permittivities, stiffnesses and e33 moved by 0.2% at most, and the shears' e by under 2%, but the one k-point splits tetragonal HfO2's two equal principal values by up to 6%.", "In 16 polar cells VASP, along our DFT code's patterns of shifts, differed on average by 2.9% in the ions' part of ε33, 3.7% in e33 and 0.6% in C33.", "In 3 doped hafnias, the standard deviation between two or three quasi-random arrangements was 0 to 2% in the monoclinic phase's mean static permittivity, 1 to 5% in the polar one's, 18 to 39% in the tetragonal one's and 7 to 43% in e33.", "In 5 doped zirconias, the standard deviation between two or three quasi-random arrangements was 0 to 1% in the monoclinic phase's mean static permittivity, 1 to 10% in the polar one's, 2 to 7% in the tetragonal one's and 3 to 32% in e33."], "doubts": ["Some of these results are doubtful; see the notes after them."], "phases": {"polar orthorhombic (Pca2₁)": {"mean_static_permittivity": {"r²SCAN+rVV10": 23.5, "r²SCAN": 24.3, "PBEsol": 25.1, "LDA": 23.8}, "static_permittivity_normal_to_the_film": {"r²SCAN+rVV10": 24.9, "r²SCAN": 25.6, "PBEsol": 26.1, "LDA": 24.7}, "static_permittivity_11_22_33": {"r²SCAN+rVV10": [20.8, 24.9, 24.9], "r²SCAN": [21.3, 25.9, 25.6], "PBEsol": [22.1, 26.9, 26.1], "LDA": [21.1, 25.6, 24.7]}, "mean_optical_permittivity": {"r²SCAN+rVV10": 5.03, "r²SCAN": 5.01, "PBEsol": 5.5, "LDA": 5.52}, "e33_C_per_m2": {"r²SCAN+rVV10": -1.56, "r²SCAN": -1.41, "PBEsol": -1.45, "LDA": -1.58}, "e31_C_per_m2": {"r²SCAN+rVV10": -1.48, "r²SCAN": -1.78, "PBEsol": -1.4, "LDA": -1.08}, "e32_C_per_m2": {"r²SCAN+rVV10": -1.38, "r²SCAN": -1.39, "PBEsol": -1.3, "LDA": -1.24}, "e15_C_per_m2": {"r²SCAN+rVV10": -0.17, "r²SCAN": -0.24, "PBEsol": -0.15, "LDA": -0.07}, "e24_C_per_m2": {"r²SCAN+rVV10": 0.64, "r²SCAN": 0.62, "PBEsol": 0.68, "LDA": 0.72}, "d33f_pm_per_V": {"r²SCAN+rVV10": -4.04, "r²SCAN": -3.64, "PBEsol": -3.9, "LDA": -4.07}, "C11_C22_C33_GPa": {"r²SCAN+rVV10": [375, 397, 389], "r²SCAN": [351, 395, 391], "PBEsol": [359, 382, 376], "LDA": [395, 401, 392]}, "C23_C13_C12_GPa": {"r²SCAN+rVV10": [139, 122, 152], "r²SCAN": [137, 112, 141], "PBEsol": [137, 122, 148], "LDA": [147, 140, 166]}, "C44_C55_C66_GPa": {"r²SCAN+rVV10": [91, 87, 124], "r²SCAN": [89, 80, 118], "PBEsol": [84, 80, 116], "LDA": [89, 89, 125]}, "gap_eV": {"r²SCAN+rVV10": 2.3, "r²SCAN": 2.26, "PBEsol": 2.02, "LDA": 2.07, "HSE06": 3.89}, "lattice_constants_A": {"r²SCAN+rVV10": [5.272, 5.073, 5.105], "r²SCAN": [5.289, 5.085, 5.121], "PBEsol": [5.266, 5.071, 5.103], "LDA": [5.218, 5.032, 5.061]}, "what_explains_them_in_r²SCAN+rVV10": {"angles_deg": [89.6, 90.0, 90.0], "volume_per_cation_site_A3": 34.14, "density_g_per_cm3": 10.006, "by_element": {"Ce": {"coordination": 6.7, "bond_A": 2.268, "bader_charge_e": 2.41, "mean_born_charge_e": 5.49, "shift_against_O_pm_per_MV_per_cm": 1.1, "shift_against_O_pm_per_percent_of_strain": -1.73}, "Hf": {"coordination": 6.8, "bond_A": 2.136, "bader_charge_e": 2.73, "mean_born_charge_e": 5.27, "shift_against_O_pm_per_MV_per_cm": 0.78, "shift_against_O_pm_per_percent_of_strain": -1.04}, "O": {"coordination": 3.4, "bond_A": 2.146, "bader_charge_e": -1.35, "mean_born_charge_e": -2.65}}, "mean_stress_in_the_plane_GPa": 0.0, "anions'_mean_polar_shift_A": 0.267, "effective_polar_frequency_per_cm": 294, "ions'_part_of_the_permittivity_33": {"linear": 19.9, "between fields of ±1 MV/cm": 19.9}, "with_the_ions_clamped": {"e33_C_per_m2": 0.62, "C33_GPa": 436}, "ions'_part_of_e33_C_per_m2": {"linear": -2.18, "between strains of ±0.5%": -2.18}}}, "tetragonal (P4₂/nmc)": {"orientation": "It has its fourfold axis in the film's plane.", "mean_static_permittivity": {"r²SCAN+rVV10": 36.4, "r²SCAN": 37.6, "PBEsol": 38.9, "LDA": 39.6}, "static_permittivity_normal_to_the_film": {"r²SCAN+rVV10": 39.0, "r²SCAN": 42.0, "PBEsol": 41.9, "LDA": 41.3}, "static_permittivity's_principal_values": {"r²SCAN+rVV10": [21.7, 35.8, 51.7], "r²SCAN": [21.8, 36.2, 54.6], "PBEsol": [23.4, 37.9, 55.3], "LDA": [23.0, 37.5, 58.4]}, "mean_optical_permittivity": {"r²SCAN+rVV10": 5.03, "r²SCAN": 5.01, "PBEsol": 5.51, "LDA": 5.54}, "gap_eV": {"r²SCAN+rVV10": 2.39, "r²SCAN": 2.36, "PBEsol": 2.1, "LDA": 2.14, "HSE06": 3.9}, "lattice_constants_A": {"r²SCAN+rVV10": [5.272, 5.073, 5.115], "r²SCAN": [5.289, 5.085, 5.129], "PBEsol": [5.266, 5.071, 5.111], "LDA": [5.218, 5.032, 5.066]}, "share_of_Hf_and_Zr_with_eight_bonds_of_those_that_vacancies_allow": {"r²SCAN+rVV10": 0.36, "r²SCAN": 0.36, "PBEsol": 0.36, "LDA": 0.36}, "what_explains_them_in_r²SCAN+rVV10": {"angles_deg": [90.2, 91.6, 90.0], "volume_per_cation_site_A3": 34.19, "density_g_per_cm3": 9.99, "by_element": {"Ce": {"coordination": 7.5, "bond_A": 2.304, "bader_charge_e": 2.41, "mean_born_charge_e": 5.36, "shift_against_O_pm_per_MV_per_cm": 1.23}, "Hf": {"coordination": 6.4, "bond_A": 2.128, "bader_charge_e": 2.73, "mean_born_charge_e": 5.28, "shift_against_O_pm_per_MV_per_cm": 1.48}, "O": {"coordination": 3.3, "bond_A": 2.147, "bader_charge_e": -1.35, "mean_born_charge_e": -2.65}}, "mean_stress_in_the_plane_GPa": 0.0, "anions'_mean_tetragonal_shift_along_a_b_c_A": [0.28, 0.03, 0.05], "effective_polar_frequency_per_cm": 224, "ions'_part_of_the_permittivity_33": {"linear": 33.9, "between fields of ±1 MV/cm": 34.6}}}, "monoclinic (P2₁/c)": {"orientation": "It has its long axis (when stress-free) along the film's normal and its twofold axis in the film's plane.", "mean_static_permittivity": {"r²SCAN+rVV10": 19.1, "r²SCAN": 19.6, "PBEsol": 20.1, "LDA": 19.1}, "static_permittivity_normal_to_the_film": {"r²SCAN+rVV10": 16.6, "r²SCAN": 16.9, "PBEsol": 17.3, "LDA": 16.4}, "static_permittivity's_principal_values": {"r²SCAN+rVV10": [16.2, 20.2, 21.0], "r²SCAN": [16.6, 20.8, 21.4], "PBEsol": [16.9, 21.1, 22.1], "LDA": [16.1, 20.0, 21.3]}, "mean_optical_permittivity": {"r²SCAN+rVV10": 4.87, "r²SCAN": 4.83, "PBEsol": 5.29, "LDA": 5.32}, "gap_eV": {"r²SCAN+rVV10": 2.48, "r²SCAN": 2.42, "PBEsol": 2.18, "LDA": 2.24, "HSE06": 4.05}, "lattice_constants_A": {"r²SCAN+rVV10": [5.272, 5.073, 5.293], "r²SCAN": [5.289, 5.085, 5.332], "PBEsol": [5.266, 5.071, 5.313], "LDA": [5.218, 5.032, 5.259]}, "what_explains_them_in_r²SCAN+rVV10": {"angles_deg": [98.3, 90.0, 90.0], "volume_per_cation_site_A3": 35.02, "density_g_per_cm3": 9.754, "by_element": {"Ce": {"coordination": 6.7, "bond_A": 2.25, "bader_charge_e": 2.41, "mean_born_charge_e": 5.5, "shift_against_O_pm_per_MV_per_cm": 0.64}, "Hf": {"coordination": 6.7, "bond_A": 2.131, "bader_charge_e": 2.72, "mean_born_charge_e": 5.2, "shift_against_O_pm_per_MV_per_cm": 0.45}, "O": {"coordination": 3.4, "bond_A": 2.142, "bader_charge_e": -1.34, "mean_born_charge_e": -2.62}}, "mean_stress_in_the_plane_GPa": -1.1, "effective_polar_frequency_per_cm": 331, "ions'_part_of_the_permittivity_33": {"linear": 11.9, "between fields of ±1 MV/cm": 11.9}}}}, "r²SCAN+rVV10_structure_of_the_polar_phase": {"cell_A": [[10.545, 0.0, 0.0], [0.0, 10.146, 0.0], [0.006, 0.066, 10.211]], "fractional_positions": {"Ce": "0.9899 0.9998 0.9950; 0.7596 0.4994 0.7455; 0.4900 0.4981 0.4941; 0.5093 0.2470 0.2428", "Hf": "0.9852 0.9910 0.5013; 0.0178 0.7561 0.7483; 0.0168 0.7561 0.2498; 0.9839 0.4907 0.0028; 0.9861 0.4901 0.4961; 0.0173 0.2623 0.7485; 0.0165 0.2591 0.2546; 0.7644 0.9915 0.7479; 0.7699 0.9878 0.2524; 0.7347 0.7620 0.0070; 0.7355 0.7627 0.5002; 0.7675 0.4893 0.2499; 0.7343 0.2605 0.9955; 0.7359 0.2515 0.4979; 0.4811 0.9896 0.0001; 0.4830 0.9858 0.5059; 0.5165 0.7633 0.7588; 0.5160 0.7618 0.2492; 0.4844 0.4962 0.9988; 0.5137 0.2538 0.7493; 0.2653 0.9907 0.7500; 0.2644 0.9868 0.2547; 0.2337 0.7550 0.9990; 0.2306 0.7581 0.5023; 0.2667 0.4897 0.7510; 0.2615 0.4942 0.2475; 0.2350 0.2636 0.0016; 0.2335 0.2565 0.5022", "O": "0.8629 0.8545 0.8725; 0.8838 0.8527 0.6249; 0.8688 0.8534 0.3764; 0.8794 0.8500 0.1302; 0.9376 0.5936 0.8263; 0.8234 0.5918 0.5547; 0.9337 0.5871 0.3148; 0.8165 0.5902 0.0697; 0.8743 0.3490 0.8782; 0.8881 0.3522 0.6196; 0.8684 0.3525 0.3745; 0.8844 0.3568 0.1273; 0.9289 0.0921 0.8032; 0.8161 0.0831 0.5644; 0.9366 0.0875 0.3204; 0.8139 0.0962 0.0777; 0.6158 0.9001 0.8792; 0.6324 0.8938 0.6286; 0.6167 0.8894 0.3798; 0.6326 0.8971 0.1297; 0.6778 0.6686 0.8368; 0.5843 0.6578 0.5954; 0.6759 0.6530 0.3296; 0.5667 0.6627 0.0739; 0.6077 0.3869 0.8767; 0.6341 0.3763 0.6235; 0.6287 0.3884 0.3710; 0.6365 0.3975 0.1186; 0.6850 0.1602 0.8151; 0.5650 0.1530 0.5693; 0.6863 0.1487 0.3260; 0.5711 0.1565 0.0540; 0.3664 0.8564 0.8783; 0.3834 0.8529 0.6295; 0.3652 0.8465 0.3784; 0.3839 0.8573 0.1268; 0.4343 0.5907 0.8211; 0.3152 0.5949 0.5766; 0.4274 0.5925 0.3042; 0.3157 0.5917 0.0663; 0.3649 0.3552 0.8737; 0.3777 0.3473 0.6277; 0.3558 0.3593 0.3735; 0.3778 0.3649 0.1181; 0.4289 0.0884 0.8217; 0.3156 0.0870 0.5734; 0.4301 0.0736 0.3295; 0.3229 0.0987 0.0824; 0.1221 0.8854 0.8687; 0.1332 0.8939 0.6239; 0.1156 0.8921 0.3759; 0.1409 0.8864 0.1289; 0.1841 0.6561 0.8208; 0.0665 0.6574 0.5725; 0.1794 0.6562 0.3264; 0.0670 0.6591 0.0721; 0.1181 0.3940 0.8758; 0.1342 0.3938 0.6255; 0.1151 0.3916 0.3753; 0.1321 0.3987 0.1254; 0.1761 0.1511 0.8322; 0.0682 0.1582 0.5720; 0.1845 0.1565 0.3246; 0.0732 0.1699 0.0805"}}, "notes_on_the_results": {"doubts": ["In every method the tetragonal cell has distorted with the cell's own period, and only 36% of the Hf and Zr that could have eight bonds keep them. That can halve its permittivity."]}, "run_times": ["one phase's search with PET-MAD, and its r²SCAN+rVV10 relaxations in our DFT code, 3 runs (96 atoms): 243 to 681 s each on 4 vCPUs (AMD EPYC).", "one phase's search with PET-MAD, and its r²SCAN+rVV10 relaxations in our DFT code, 3 runs (96 atoms): 189 to 419 s each on 8 vCPUs (AMD EPYC).", "one phase's r²SCAN+rVV10 relaxations in our DFT code as a clamped film, with starts and steps from PET-MAD, 3 runs (96 atoms): 180 to 845 s each on 8 vCPUs (AMD EPYC, Intel Xeon).", "r²SCAN+rVV10 relaxations and responses to fields and strains, for 3 phases, in our DFT code (96 atoms): 8,497 s on 16 vCPUs (Intel Xeon).", "the phases relaxed again in r²SCAN, in our DFT code, with steps from PET-MAD (96 atoms): 620 s on 8 vCPUs (Intel Xeon).", "r²SCAN relaxations and responses to fields and strains, for 3 phases, in our DFT code (96 atoms): 2,834 s on 16 vCPUs (AMD EPYC).", "the phases relaxed again in PBEsol, in our DFT code, with steps from PET-MAD (96 atoms): 337 s on 8 vCPUs (Intel Xeon).", "PBEsol relaxations and responses to fields and strains, for 3 phases, in our DFT code (96 atoms): 5,632 s on 16 vCPUs (Intel Xeon).", "the phases relaxed again in LDA, in our DFT code, with steps from PET-MAD (96 atoms): 518 s on 8 vCPUs (Intel Xeon).", "LDA relaxations and responses to fields and strains, for 3 phases, in our DFT code (96 atoms): 1,701 s on 16 vCPUs (AMD EPYC).", "HSE06 single points in our DFT code, with a search for lower electronic states (96 atoms): 42 s on one H100."]}